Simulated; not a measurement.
{"formula": "NaCaIrH6", "space_group": "F-43m", "property": "piezoelectric response", "method": {"name": "r²SCAN, from the Berry phases and stresses of strained cells, the Born charges and the vibrations at Γ, at 0 K", "program": "dft", "known_error": "In our tests of r²SCAN on three crystals like wurtzite, d₃₃ was 2 to 20% from the measured one, and a soft crystal's coefficients, or those whose electrons' and atoms' parts largely cancel, can be much further off."}, "notes": ["The H nuclei's zero-point motion is left out, and can change the response greatly where a hydrogen bond is short or a group of atoms turns easily.", "The coefficients are the independent ones of one domain, in Voigt's notation, with x along a and y in the plane of a and b. e is for a held strain, and d for a free crystal. Both change sign in the inverted crystal.", "The values leave out spin–orbit coupling.", "The remaining notes are on the crystal's structure and ground state.", "The gap in r²SCAN is typically 20 to 30% too narrow, by our tests.", "With spin–orbit coupling a gap in r²SCAN is usually too narrow, so it needn't be nearer the real one than the gap without."], "caution": "Some of these results are doubtful; see the notes after them.", "structure": {"cell": {"a": 7.175}, "sites": [["Na", "4a", 0, 0, 0], ["Ca", "4b", 0.5, 0.5, 0.5], ["Ir", "4c", 0.25, 0.25, 0.25], ["H", "24g", 0.0177, 0.25, 0.25]], "relaxed_in": "r²SCAN", "starting_structure": "a calculated one from the Materials Project"}, "values": {"largest_longitudinal_e_C_per_m2": 0.08, "largest_longitudinal_d_pC_per_N": 1.1, "largest_shear_d_pC_per_N": 2.0, "size_of_hydrostatic_d_pC_per_N": 0.0, "largest_longitudinal_g_mV_m_per_N": 15.8, "largest_thickness_coupling_k2_percent": 0.1, "largest_shear_thickness_coupling_k2_percent": 0.2, "largest_clamped_film_e31f_C_per_m2": 0.07, "largest_harvesting_figure_GPa": 0.06, "e_C_per_m2": {"e14": 0.07}, "d_pC_per_N": {"d14": 2.0}, "elastic_constants_GPa": {"C11": 89.0, "C12": 26.1, "C44": 33.0}}, "ground_state": {"method": "r²SCAN", "program": "dft", "energy_above_hull_meV_per_atom": 0, "magnetic_order": "none"}, "notes_on_the_results": {"notes": ["The longitudinal e is largest in size along [111], at +0.08 C/m². Of that, +0.19 comes from the electrons with the atoms held, and −0.11 from the atoms' shifts, to which the vibration at 186 cm⁻¹ (57% Ca and 41% Na, by kinetic energy) gives −0.11.", "A plate's most nearly longitudinal thickness vibration has a coupling k² of up to 0.1%, with the plate's normal along [111]. Along it, the static permittivity with the cell held is 8.2, and the stiffness against stretching is 91 GPa. A shear thickness vibration's k² is up to 0.2%, with the normal along [110]. Its motion is along (x, y, z) = (0.00, 0.00, 1.00), with an e of 0.07 C/m² in size and a stiffness at zero field of 33.0 GPa. The static permittivity along that normal is 8.2.", "In a film that its substrate holds in the plane, the transverse coefficient e₃₁,f, which is the charge on its faces for a stretch in the plane, is up to 0.07 C/m² in size, with the film's normal along (x, y, z) = (0.36, 0.36, 0.86). With that normal, e₃₁,f is −0.07 C/m² for a stretch along (x, y, z) = (0.71, −0.71, 0.00), against 0.00 for one across that. Of the −0.07, −0.17 comes from the electrons with the atoms held, and +0.10 from the atoms' shifts, to which the vibration at 186 cm⁻¹ (57% Ca and 41% Na, by kinetic energy) gives +0.10. The harvesting figure e₃₁,f²/ε is up to 0.06 GPa, with the normal along (x, y, z) = (0.36, 0.36, 0.86), where the film's relative permittivity is 8.2.", "In size, the largest longitudinal d is 1.1 pC/N, along [111]. The largest voltage coefficient g of a plate with electrodes on its faces, which is d over the free crystal's permittivity, both along its normal, is 15.8 mV m/N, along [111]. The largest shear coefficient of any cut is 2.0 pC/N in size, with the field along [001], and the shear in the plane normal to the field. The crystal isn't polar, so an equal pressure on all sides gives no polarisation.", "No total e here reaches 0.1 C/m², and two programs' values can differ by 0.02 C/m², so e and the figures that follow from it are rough."]}, "run_times": {"this_property": ["r²SCAN DFPT Γ-point phonons, permittivity and Born charges with their ground state (9 atoms, 5×5×5 k-mesh, further k-points of its own for the field's response): 23 s on 4 vCPUs (AMD EPYC).", "r²SCAN single point with Berry-phase polarisation, 3 runs (9 atoms, 5×5×5 k-mesh): 7 to 10 s each on 4 vCPUs (AMD EPYC), summing to 24 s.", "Together these used 3.1 vCPU-minutes."]}}